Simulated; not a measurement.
{"formula": "Ba2SnOF6", "space_group": "Cc", "property": "Seebeck coefficient against doping and temperature", "of": {"carriers": "electrons"}, "method": {"name": "Boltzmann equation at a constant relaxation time, on HSE06's bands with spin–orbit coupling, as our own script fitted them to its levels and r²SCAN's", "program": "The DFT code and BoltzTraP2 26.3.1", "known_error": "In our only tests with gaps over 1 eV in r²SCAN, on three oxides and TiCoSb, whose gaps reach 2.2 eV, it fell short of all 14 measured coefficients, typically by a third."}, "notes": ["BoltzTraP2 interpolated the bands from 117 k-points that symmetry leaves distinct, and misses further points near the edges by about 1 meV.", "Each mass is that of one parabolic band with as many electrons and the same conductivity or Seebeck coefficient.", "The values without an axis are for grains of all orientations side by side. In so low a symmetry the axes are the conductivity's principal ones, which are found anew at each doping and temperature.", "While one sign of carrier conducts, the coefficient depends on how the relaxation time changes with energy, and not on its length. The second set of values has scattering in proportion to the density of states, which in doped crystals missed measurements by more, nearly always falling short, and sometimes had the wrong sign.", "The highest power factor is sought among the dopings of 10¹⁷ to 10²¹ per cm³ that give the coefficient the carriers' own sign, and leave the Fermi level within 0.5 eV of the gap.", "Doping only moves the Fermi level in the static crystal's bands, which is crude at 10²¹ per cm³. Phonon drag and polarons are left out, and whether the crystal can be so doped or so heated isn't calculated.", "The remaining notes are on the crystal's structure and ground state.", "The gap of a halide in r²SCAN is typically 25 to 35% too narrow, by our tests."], "structure": {"cell": {"a": 11.584, "b": 9.526, "c": 7.206, "beta": 126.39}, "sites": [["Ba", "4a", 0, 0.1172, 0], ["Ba", "4a", 0.2077, 0.3252, 0.6569], ["Sn", "4a", 0.3835, 0.0018, 0.5587], ["O", "4a", 0.3818, 0.0805, 0.8071], ["F", "4a", 0.0113, 0.1416, 0.379], ["F", "4a", 0.0715, 0.4003, 0.1879], ["F", "4a", 0.1883, 0.0905, 0.8976], ["F", "4a", 0.2838, 0.1834, 0.3826], ["F", "4a", 0.3218, 0.4603, 0.0492], ["F", "4a", 0.4918, 0.1723, 0.2355]], "relaxed_in": "r²SCAN", "starting_structure": "a guess, made by putting other elements into another crystal's structure, and relaxing or resizing it with learned potentials"}, "values": {"net_doping_per_cm3": [1e+18, 1e+19, 1e+20, 1e+21], "seebeck_coefficient_microvolt_per_K": {"300 K": [-441, -247, -89, -23], "600 K": [-532, -335, -154, -46], "900 K": [-587, -390, -202, -67]}, "seebeck_coefficient_with_scattering_by_density_of_states_microvolt_per_K": {"300 K": [-390, -200, -57, 4], "600 K": [-479, -283, -108, -4], "900 K": [-529, -332, -146, -19]}, "seebeck_coefficient_by_axis_microvolt_per_K": {"best conducting": {"300 K": [-443, -249, -92, -32], "600 K": [-537, -341, -160, -63], "900 K": [-598, -401, -214, -90]}, "second": {"300 K": [-439, -246, -87, -13], "600 K": [-528, -332, -149, -26], "900 K": [-578, -381, -191, -40]}, "third": {"300 K": [-439, -246, -87, -14], "600 K": [-528, -332, -149, -27], "900 K": [-579, -381, -192, -38]}}, "conductivity_over_relaxation_time_1e18_per_ohm_m_s": {"300 K": [0.042, 0.42, 4.0, 28], "600 K": [0.04, 0.4, 3.8, 28], "900 K": [0.037, 0.37, 3.6, 27]}, "conductivity_over_relaxation_time_by_axis_1e18_per_ohm_m_s": {"best conducting": {"300 K": [0.052, 0.52, 5.1, 45], "600 K": [0.051, 0.51, 5.0, 45], "900 K": [0.05, 0.49, 4.9, 45]}, "second": {"300 K": [0.037, 0.37, 3.4, 20], "600 K": [0.034, 0.34, 3.2, 19], "900 K": [0.031, 0.31, 3.0, 18]}, "third": {"300 K": [0.036, 0.36, 3.4, 20], "600 K": [0.034, 0.34, 3.2, 19], "900 K": [0.031, 0.31, 2.9, 18]}}, "fermi_level_above_the_conduction_band_bottom_eV": {"300 K": [-0.07, 0.0, 0.11, 0.45], "600 K": [-0.19, -0.07, 0.09, 0.43], "900 K": [-0.34, -0.16, 0.05, 0.42]}, "conductivity_mass_in_electron_masses": {"300 K": [0.67, 0.68, 0.71, 0.99], "600 K": [0.71, 0.71, 0.74, 1.0], "900 K": [0.76, 0.76, 0.79, 1.1]}, "seebeck_mass_in_electron_masses": {"300 K": [0.66, 0.66, 0.68, 0.77], "600 K": [0.67, 0.68, 0.68, 0.78], "900 K": [0.69, 0.69, 0.7, 0.77]}, "highest_power_factor_over_relaxation_time_1e10_W_per_m_K2_s": {"300 K": 3.4, "600 K": 9.1, "900 K": 16}, "doping_at_that_power_factor_per_cm3": {"300 K": 5e+19, "600 K": 1e+20, "900 K": 2e+20}, "seebeck_coefficient_at_that_power_factor_microvolt_per_K": {"300 K": -131, "600 K": -136, "900 K": -142}, "gap_of_these_bands_eV": 6.13}, "ground_state": {"method": "r²SCAN", "program": "dft", "energy_above_hull_meV_per_atom": 4, "magnetic_order": "none"}, "notes_on_the_results": {"notes": ["The bands are r²SCAN's, corrected by a fit to HSE06's own levels at 37 k-points. Near the edges the fit misses a point that is left out of it by about 5 meV, on average.", "The bands have a gap of 6.13 eV, against a gap of 4.92 eV in r²SCAN with spin–orbit coupling.", "Within 0.3 eV of their bottom, the conduction bands have minima at Γ (one valley)."]}, "run_times": {"this_property": ["r²SCAN+SOC single point with band energies, 6 runs (20 atoms, 32 k-points): from 14 s (bands at 4 k-points) to 69 s (bands at 16 k-points) on 16 vCPUs, summing to 4.5 min.", "Gaussian-process model of a hybrid's correction to the bands, 3 runs: 2 to 3 s each on 4 vCPUs (AMD EPYC), summing to 7 s.", "HSE06+SOC single point with band energies, 3 runs (20 atoms, 16 k-points, light settings): from 82 s (bands at 9 k-points) to 4.5 min (bands at 12 k-points) on 32 vCPUs, summing to 9.4 min.", "BoltzTraP2, band interpolation and Boltzmann transport (20 atoms, 28 bands, 117 irreducible k-points): 10 s on 4 vCPUs (AMD EPYC).", "BoltzTraP2, band interpolation and search for valleys (20 atoms, 28 bands, 117 irreducible k-points): 4 s on 4 vCPUs (AMD EPYC).", "Together these used 6.2 vCPU-hours."]}}